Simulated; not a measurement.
{"formula": "Y6Bi5Sb", "space_group": "C2/m", "property": "band gap", "method": {"name": "HSE06, without phonons or spin–orbit coupling, but for the values that name the coupling", "program": "dft", "known_error": "In our tests HSE06 closed several narrow gaps, of up to 0.3 eV, and an optical one of 0.75 eV. A zero can also be false where the real crystal has a lower symmetry."}, "values": {"band_gap_eV": 0.0, "band_gap_with_spin_orbit_eV": 0.0}, "structure": {"cell": {"a": 7.683, "b": 13.305, "c": 7.687, "beta": 109.45}, "sites": [["Y", "4i", 0.253, 0, 0.7489], ["Y", "8j", 0.2476, 0.335, 0.7479], ["Bi", "2a", 0, 0, 0], ["Bi", "4g", 0, 0.3322, 0], ["Bi", "4h", 0, 0.1665, 0.5], ["Sb", "2d", 0, 0.5, 0.5]], "relaxed_in": "r²SCAN+rVV10", "starting_structure": "a calculated one from the Alexandria database"}, "ground_state": {"method": "r²SCAN+rVV10", "program": "dft", "energy_above_hull_meV_per_atom": 0, "band_gap_eV": 0.0, "band_gap_with_spin_orbit_eV": 0.0, "magnetic_order": "none"}, "notes_on_the_results": {"notes": ["When HSE06 is made self-consistent with spin–orbit coupling, there is still no gap.", "The remaining notes are on the crystal's structure and ground state.", "Spin–orbit coupling takes the ground state's density of states at the Fermi level from 0.12 to 0.15 per eV per atom."]}, "run_times": {"this_property": ["HSE06 single point (12 atoms, 36 k-points): 29 s on 16 vCPUs (AMD EPYC).", "r²SCAN+SOC single point with band energies (12 atoms, 84 k-points, with a search for the band edges over many further k-points): 32 s on 16 vCPUs (AMD EPYC).", "HSE06+SOC single point (12 atoms, 36 k-points): 4.3 min on 16 vCPUs (Intel Xeon).", "r²SCAN single point (12 atoms, 3×3×3 k-mesh): 9 s on 4 vCPUs (AMD EPYC).", "r²SCAN single point (12 atoms, 256 k-points): 13 s on 16 vCPUs (AMD EPYC).", "r²SCAN single point with band energies (12 atoms, 5×5×5 k-mesh, bands at 189 k-points): 19 s on 16 vCPUs (AMD EPYC).", "Together these used 94 vCPU-minutes."]}}